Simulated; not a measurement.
{"formula": "GdCBr", "space_group": "C2/m", "property": "Mössbauer parameters", "of": {"nucleus": "155Gd"}, "method": {"name": "r²SCAN+rVV10", "program": "dft", "known_error": "In our tests its isomer shifts missed 17 measured ones by 0.02 mm/s on average, of a range of 0.7."}, "notes": ["The parameters are for atoms at rest. Velocities are for the γ ray of 86.5 keV. The coupling is eQVzz, for the ground level's tabulated quadrupole moment Q of +1270 mb (Stone, IAEA, INDC(NDS)-0833, 2021).", "The isomer shift is against a source in SmPd₃, from the density at the nucleus by a straight line that is fitted to the measured shifts of 17 sites. Thirteen of those sites are in closely related silicides, and none is in an oxide. In our tests on three metals, Vzz was 0.4 to 1.6 times the measured one.", "Spin–orbit coupling is left out, which can move the gradients at and beside Gd. In our tests it moved some heavy elements' by next to nothing, and Bi's in Bi₂Se₃ by over half.", "The gradients are those of the magnetic state, whose order, uneven filling of the orbitals or slight distortion can give a site a gradient or an asymmetry that the structure's symmetry forbids.", "The remaining notes are on the crystal's structure and ground state.", "Without a U, r²SCAN+rVV10 can turn an insulating oxide or halide with moments into a metal."], "caution": "The crystal's structure or ground state is in some doubt; see the notes after the results.", "structure": {"cell": {"a": 7.034, "b": 3.83, "c": 9.974, "beta": 99.9}, "sites": [["Gd", "4i", 0.0906, 0, 0.35], ["C", "4i", 0.4124, 0, 0.4626], ["Br", "4i", 0.2978, 0, 0.8412]], "relaxed_in": "r²SCAN+rVV10", "starting_structure": "a calculated one from the Materials Project"}, "values": {"sites": {"Gd": {"isomer_shift_mm_per_s": 0.59, "quadrupole_coupling_mm_per_s": -5.69, "Vzz_1e21_V_per_m2": -12.9, "asymmetry": 0.15, "Vzz_axis": "towards a neighbouring C"}}}, "ground_state": {"method": "r²SCAN+rVV10", "program": "dft", "energy_above_hull_meV_per_atom": 0, "magnetic_order": "antiferromagnetic"}, "notes_on_the_results": {"notes": ["No hyperfine field is given, since in our tests at Eu and Gd its contact part was 3 to 8 times the whole measured field.", "The remaining notes are on the crystal's structure and ground state.", "r²SCAN+rVV10 can choose the wrong magnetic order in a metal."]}, "run_times": {"this_property": ["r²SCAN+rVV10 single point with electric field gradients, 2 runs (12 atoms, spin-polarised): 38 s (405 k-points) and 68 s (864 k-points) on 16 vCPUs (AMD EPYC)."]}}